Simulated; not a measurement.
{"formula": "LiCd2AlTe4", "space_group": "I-4", "property": "spin–orbit splittings at the band edges", "method": {"name": "r²SCAN with spin–orbit coupling", "program": "dft", "known_error": "In our tests on 11 semiconductors with no atom heavier than tellurium, r²SCAN's split-off energies were typically 5% under the measured ones (in Carrier and Wei, arXiv:cond-mat/0403409), while its gaps are usually too narrow, and its spin splittings have had only one test against measurement (Sakano et al., arXiv:1205.3005)."}, "notes": ["The bands, and so the gap, were made self-consistent with spin–orbit coupling, with no atom moved.", "The remaining notes are on the crystal's structure and ground state.", "The gap in r²SCAN+rVV10 is typically 20 to 30% too narrow, by our tests.", "With spin–orbit coupling a gap in r²SCAN+rVV10 is usually too narrow, so it needn't be nearer the real one than the gap without."], "values": {"r²SCAN_gap_without_the_coupling_eV": 2.03, "r²SCAN_gap_with_the_coupling_eV": 1.77, "valence_top_at": "Γ", "conduction_bottom_at": "Γ", "valence_split_off_energy_eV": 0.82, "valence_spin_splitting_meV": 0, "valence_spin_splitting_coefficient_α_eV_Å": "under 0.05", "conduction_spin_splitting_meV": 0, "conduction_spin_splitting_coefficient_α_eV_Å": 0.14}, "structure": {"cell": {"a": 6.323, "c": 12.721}, "sites": [["Li", "2a", 0, 0, 0], ["Cd", "2b", 0, 0, 0.5], ["Cd", "2c", 0, 0.5, 0.25], ["Al", "2d", 0, 0.5, 0.75], ["Te", "8g", 0.2272, 0.2564, 0.8732]], "relaxed_in": "r²SCAN+rVV10", "starting_structure": "a calculated one from the Alexandria database"}, "ground_state": {"method": "r²SCAN+rVV10", "program": "dft", "energy_above_hull_meV_per_atom": 2, "magnetic_order": "none"}, "notes_on_the_results": {"notes": ["Without the coupling, the valence edge at Γ has three levels within 41 meV. With it, the second pair of levels there lies 22 meV lower than the first, and the third 834 meV lower. That fits one threefold level which the crystal field has split, with a split-off energy of 822 meV, though the levels' orbitals weren't examined.", "Without the coupling, the conduction edge isn't a threefold level that lies clear of the other bands, so it gets no split-off energy.", "Spins at the valence edge: the band's two branches lie within 1 meV of each other. Near Γ they have no splitting that is linear in k, or one with a coefficient under 0.05 eV Å. The fit gives about 0.029, which is too small to be resolved here.", "Spins at the conduction edge: the band's two branches lie within 1 meV of each other. Near Γ they part by 2αk, with a linear coefficient α of 0.14 eV Å across [0 0 1] and next to nothing along it. The spins turn the opposite way to k as k goes round the point, in Dresselhaus's pattern. Their component along any one axis makes up at most 50% of their squared length, with each direction of k weighted by its splitting squared. Rashba's pattern makes up 0% of the spins' squared length, with the same weights."]}, "run_times": {"this_property": ["r²SCAN single point, 2 runs (8 atoms): 7 s (36 k-points) and 14 s (144 k-points) on 4 vCPUs (AMD EPYC).", "r²SCAN single point with band energies, 2 runs (8 atoms, 36 k-points): 8 s (bands at 13 k-points) and 17 s (bands at 49 k-points) on 4 vCPUs (AMD EPYC).", "r²SCAN+SOC single point with band energies (8 atoms, 36 k-points, with a search for the band edges over many further k-points): 19 s on 16 vCPUs (AMD EPYC).", "Together these used 8.1 vCPU-minutes."]}}